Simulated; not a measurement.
{"formula": "ZnTi3N2", "space_group": "P6_3/mmc", "property": "electric field gradients and quadrupole couplings", "method": {"name": "r²SCAN", "program": "dft", "known_error": "In our tests on 74 crystals, 83 quadrupole couplings of various elements lay typically 10% from the measured ones, and within 25% four times in five, though small ones can be far off."}, "notes": ["The gradients are for atoms at rest. Vzz is the tensor's principal value of largest size. A coupling is the size of eQVzz/h, for the isotope's tabulated quadrupole moment Q (Stone, IAEA, INDC(NDS)-0833, 2021). A site's number counts its element's sites in the structure's order."], "caution": "Some of these results are doubtful; see the notes after them.", "values": {"sites": {"Zn": {"Vzz_1e21_V_per_m2": -9.1, "asymmetry": 0.0, "isotope": "67Zn", "quadrupole_coupling_size_MHz": 26.8, "highest_NQR_line_MHz": 8.05}, "Ti1": {"Vzz_1e21_V_per_m2": -0.04, "asymmetry": 0.0, "isotope": "49Ti", "quadrupole_coupling_size_MHz": 0.265, "highest_NQR_line_MHz": 0.057}, "Ti2": {"Vzz_1e21_V_per_m2": 2.2, "asymmetry": 0.0, "isotope": "49Ti", "quadrupole_coupling_size_MHz": 13.2, "highest_NQR_line_MHz": 2.82}, "N": {"Vzz_1e21_V_per_m2": 0.34, "asymmetry": 0.0, "Vzz_axis": "along c", "isotope": "14N", "quadrupole_coupling_size_MHz": 0.166, "highest_NQR_line_MHz": 0.125}}}, "structure": {"cell": {"a": 3.024, "c": 17.977}, "sites": [["Zn", "2b", 0, 0, 0.25], ["Ti", "2a", 0, 0, 0], ["Ti", "4f", "1/3", "2/3", 0.1281], ["N", "4f", "1/3", "2/3", 0.5699]], "relaxed_in": "r²SCAN", "starting_structure": "a calculated one, made by putting other elements into a structure from the Materials Project or the Crystallography Open Database and relaxing it with the learned potential PET-OMat"}, "ground_state": {"method": "r²SCAN", "program": "dft", "energy_above_hull_meV_per_atom": 43, "magnetic_order": "none"}, "notes_on_the_results": {"notes": ["By Löwdin's projections, N's p orbital along the axis of Vzz holds 1.42 electrons, and the two across it 1.43 each on average. These counts move charge from anions to cations, so they compare only between sites with like neighbours, and to about 0.03 electron. In our tests an imbalance of under 0.2 electron followed the gradient poorly.", "At Zn, Ti1 and Ti2, a coarser mesh of k-points may change the gradient by up to a quarter, or by 0.04 × 10²¹ V/m² where it is small."]}, "run_times": {"this_property": ["r²SCAN single point with electric field gradients (12 atoms, 1,764 k-points): 9 s on 16 vCPUs (AMD EPYC).", "r²SCAN single point with electric field gradients (12 atoms, 768 k-points): 12 s on 4 vCPUs (AMD EPYC).", "r²SCAN single point (12 atoms, 768 k-points): 20 s on 4 vCPUs (AMD EPYC).", "Together these used 4.5 vCPU-minutes."]}}